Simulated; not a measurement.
{"formula": "La2Y3Ni2", "space_group": "C2/m", "property": "relaxed structure and formation energy", "method": {"name": "r²SCAN", "program": "dft", "known_error": "On alloys and other crystals with few anions or none in our tests, it missed measured formation enthalpies by 0.05 eV per atom and volumes by 1.5% on average. Its competing phases and elements may have used any of our builds. Put on one zero, their energies agreed within 0.13 meV per atom in nine of ten, but about one magnetic run in fifty ended in another state."}, "notes": ["A learned potential took the relaxation's first steps, and DFT finished it. No distortion of lower symmetry was looked for, except any that an order of spins or orbitals brings, so the crystal may be unstable against one.", "The hull is built from a list of measured and predicted phases of these elements, in the same method. Most of those were relaxed by a learned potential and then loosely by DFT, which in a few left the potential's cell as it was.", "In our tests the cohesive energies of 22 transition metals missed by 0.4 eV per atom on average, and a compound carries its elements' errors in proportion.", "The states at the Fermi level are averaged over about 0.1 eV.", "A label such as Y1 counts that element's sites, in the structure's order.", "The formation energy is relative to double hcp La, hcp Y (ferromagnetic in r²SCAN, unlike the real metal; the moments lower that metal by about 40 meV per Y atom) and ferromagnetic fcc Ni.", "Our list of phases has no other structure of this formula, so none was compared."], "caution": "Some of these results are doubtful; see the notes after them.", "structure": {"cell": {"a": 12.526, "b": 3.647, "c": 9.244, "beta": 115.44}, "sites": [["La", "4i", 0.328, 0, 0.1944], ["Y", "2a", 0, 0, 0], ["Y", "4i", 0.1174, 0, 0.4235], ["Ni", "4i", 0.3298, 0, 0.7605]], "relaxed_in": "r²SCAN", "before_relaxation": {"source": "a calculated one from the Alexandria database", "space_group": "C2/m", "cell": {"a": 12.417, "b": 3.661, "c": 9.216, "beta": 115.69}, "sites": [["La", "4i", 0.3298, 0, 0.1905], ["Y", "2a", 0, 0, 0], ["Y", "4i", 0.1162, 0, 0.4267], ["Ni", "4i", 0.3305, 0, 0.7609]]}}, "values": {"formation_energy_eV_per_atom": -0.189, "energy_above_hull_meV_per_atom": 30, "cohesive_energy_eV_per_atom": 4.41, "band_gap_eV": 0.0, "states_at_fermi_level_per_eV_per_atom": 0.93, "unenhanced_sommerfeld_coefficient_mJ_per_K2_per_mol_of_atoms": 2.2, "density_g_per_cm3": 5.76, "volume_Å3_per_atom": 27.24, "magnetic_order": "ferromagnetic", "kind_of_order_is_decided_in_this_method": true, "net_moment_μB_per_formula_unit": 1.01, "dimensions_of_bonding": 3, "is_polar": false, "nearest_neighbours_Å": {"Y–Ni": 2.76, "La–Ni": 2.85}, "neighbours": {"La": "2 Ni at 2.85 Å (80° apart), 4 La (2 at 3.65 and 2 at 3.74 Å) and 7 Y at 3.71 to 3.81 Å", "Y1": "4 Ni at 2.95 Å, 4 Y (2 at 3.54 and 2 at 3.65 Å) and 6 La (2 at 3.71 and 4 at 3.81 Å)", "Y2": "3 Ni (2 at 2.76 and 1 at 3.11 Å, the nearest two 83° apart), 6 Y at 3.51 to 3.77 Å and 4 La (2 at 3.77 and 2 at 3.79 Å)", "Ni": "5 Y (2 at 2.76, 2 at 2.95 and 1 at 3.11 Å) and 2 La at 2.85 Å"}, "shortest_distances_of_other_pairs_Å": {"Ni–Ni": 3.65}, "lowest_mixture_of_other_formulas": [{"formula": "YNi", "space_group": "Pnma", "share_of_atoms": 0.429, "formation_energy_eV_per_atom": -0.374, "structure_is_from": "the Materials Project"}, {"formula": "Y3Ni", "space_group": "Pnma", "share_of_atoms": 0.286, "formation_energy_eV_per_atom": -0.206, "structure_is_from": "the Materials Project"}, {"formula": "La", "share_of_atoms": 0.286}], "energy_above_that_mixture_meV_per_atom": 30}, "notes_on_the_results": {"notes": ["The relaxed crystal is itself among the listed phases, one from Alexandria.", "DFT often gives a metal weak moments that the real one lacks, so this one's may not be real."]}, "run_times": {"relaxation_and_ground_state": ["The learned potential PET-OMat, first guess at the structure, which DFT may not use (7 atoms): 9 s on 4 vCPUs (AMD EPYC).", "r²SCAN single point, 12 runs (7 atoms): from 13 s (200 k-points, light settings) to 72 s (200 k-points, spin-polarised, light settings) on 4 vCPUs (AMD EPYC), summing to 7.3 min.", "r²SCAN single point, 3 runs: from 10 s (7 atoms, 480 k-points) to 34 s (7 atoms, 480 k-points, spin-polarised) on 16 vCPUs (AMD EPYC), summing to 64 s.", "r²SCAN relaxation, 2 runs (7 atoms, 216 k-points): 13 s (6 steps) and 49 s (spin-polarised, 7 steps) on 16 vCPUs (AMD EPYC).", "r²SCAN single point with band energies (7 atoms, 480 k-points, bands at 314 k-points, spin-polarised): 49 s on 16 vCPUs (AMD EPYC).", "Together these used 76 vCPU-minutes."]}}